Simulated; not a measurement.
{"formula": "Fe2(TeO3)3", "space_group": "Pnma", "property": "electric field gradients and quadrupole couplings", "method": {"name": "r²SCAN+U (U = 2.5 eV on Fe)", "program": "dft", "known_error": "In our tests on 74 crystals, none a known magnet or with a U, 83 quadrupole couplings lay typically 10% from the measured ones, but small ones can be far off, and in four salts with nearly degenerate d orbitals Fe's Mössbauer splittings were mostly 1.6 to 3 times too large."}, "notes": ["The gradients are for atoms at rest. Vzz is the tensor's principal value of largest size. A coupling is the size of eQVzz/h, for the isotope's tabulated quadrupole moment Q (Stone, IAEA, INDC(NDS)-0833, 2021). A site's number counts its element's sites in the structure's order.", "Spin–orbit coupling is left out, which can move the gradients at and beside Te. In our tests it moved some heavy elements' by next to nothing, and Bi's in Bi₂Se₃ by over half.", "The gradients are those of the magnetic state, whose order, uneven filling of the orbitals or slight distortion can give a site a gradient or an asymmetry that the structure's symmetry forbids. Where it makes a site's atoms differ, the largest is given. An NQR line leaves out the hyperfine field of that order, which would split it.", "The remaining notes are on the crystal's structure and ground state.", "A crystal with this formula and space group has been made, but this one began from another, predicted structure, and needn't have the same arrangement of atoms.", "In our tests on oxides, the gap in r²SCAN with a U missed measured ones by 0.5 eV on average, and was about as often too wide as too narrow.", "r²SCAN+U can choose the wrong magnetic order, or give one to a crystal that really has none."], "caution": "Some of these results are doubtful; see the notes after them.", "structure": {"cell": {"a": 7.875, "b": 17.815, "c": 5.299}, "sites": [["Fe", "8d", 0.2016, 0.0646, 0.2057], ["Te", "4c", 0.1612, 0.25, 0.2772], ["Te", "8d", 0.1173, 0.6259, 0.1855], ["O", "4c", 0.3715, 0.25, 0.4579], ["O", "8d", 0.045, 0.5708, 0.8868], ["O", "8d", 0.1662, 0.1226, 0.5233], ["O", "8d", 0.1846, 0.5356, 0.3758], ["O", "8d", 0.2224, 0.1709, 0.0487]], "relaxed_in": "r²SCAN+U (U = 2.5 eV on Fe)", "starting_structure": "a calculated one from the Materials Project"}, "values": {"sites": {"Fe": {"Vzz_1e21_V_per_m2": 2.79, "asymmetry": 0.13}, "Te1": {"Vzz_1e21_V_per_m2": -46.0, "asymmetry": 0.11}, "Te2": {"Vzz_1e21_V_per_m2": -46.3, "asymmetry": 0.05}, "O1": {"Vzz_1e21_V_per_m2": 8.29, "asymmetry": 0.36, "Vzz_axis": "towards a neighbouring Te", "isotope": "17O", "quadrupole_coupling_size_MHz": 5.13, "highest_NQR_line_MHz": 1.5}, "O2": {"Vzz_1e21_V_per_m2": 8.32, "asymmetry": 1.0, "isotope": "17O", "quadrupole_coupling_size_MHz": 5.15, "highest_NQR_line_MHz": 1.36}, "O3": {"Vzz_1e21_V_per_m2": 8.91, "asymmetry": 0.39, "Vzz_axis": "towards a neighbouring Te", "isotope": "17O", "quadrupole_coupling_size_MHz": 5.51, "highest_NQR_line_MHz": 1.61}, "O4": {"Vzz_1e21_V_per_m2": -8.83, "asymmetry": 0.86, "Vzz_axis": "at 85° to its shortest bond (to Te)", "isotope": "17O", "quadrupole_coupling_size_MHz": 5.47, "highest_NQR_line_MHz": 1.48}, "O5": {"Vzz_1e21_V_per_m2": 11.1, "asymmetry": 0.44, "Vzz_axis": "towards a neighbouring Te", "isotope": "17O", "quadrupole_coupling_size_MHz": 6.89, "highest_NQR_line_MHz": 2.0}}}, "ground_state": {"method": "r²SCAN+U", "program": "dft", "energy_above_hull_meV_per_atom": 1, "magnetic_order": "antiferromagnetic"}, "notes_on_the_results": {"notes": ["By Löwdin's projections, O3's p orbital along the axis of Vzz holds 1.52 electrons, and the two across it 1.77 each on average; O4's p orbital along the axis of Vzz holds 1.85 electrons, and the two across it 1.64 each on average; O5's p orbital along the axis of Vzz holds 1.49 electrons, and the two across it 1.81 each on average. These counts move charge from anions to cations, so they compare only between sites with like neighbours, and to about 0.03 electron. In our tests such counts followed large changes of a gradient, but not always those of about 10%.", "Where the asymmetry is near 1, Vzz's sign and axis say little."]}, "run_times": {"this_property": ["r²SCAN+U single point with electric field gradients (56 atoms, 64 k-points, spin-polarised): 2.9 min on 16 vCPUs (Intel Xeon).", "r²SCAN+U single point (56 atoms, 64 k-points, spin-polarised): 8.0 min on 16 vCPUs (Intel Xeon).", "Together these used 2.9 vCPU-hours."]}}